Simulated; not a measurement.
{"formula": "Ca3PBr3", "space_group": "P2_1/m", "property": "effective masses", "method": {"name": "r²SCAN+rVV10 without spin–orbit coupling or phonons, as the bare bands' conductivity masses, averaged over each edge's carriers at 300 K", "program": "The DFT code and BoltzTraP2 26.3.1", "known_error": "In our tests against HSE06 with spin–orbit coupling, r²SCAN's mean masses were 8% off for the electrons of 12 semiconductors and 13% off for the holes of nine, which were mostly too light."}, "notes": ["A carrier's mass is the harmonic mean over directions.", "The distance to the next band is the least at one k-point, among the states within 0.1 eV of the edge.", "The remaining notes are on the crystal's structure and ground state.", "The gap in r²SCAN+rVV10 is typically 20 to 30% too narrow, by our tests."], "caution": "The crystal's structure or ground state is in some doubt; see the notes after the results.", "structure": {"cell": {"a": 8.332, "b": 4.195, "c": 11.642, "beta": 92.39}, "sites": [["Ca", "2e", 0.0963, 0.25, 0.385], ["Ca", "2e", 0.1452, 0.25, 0.8699], ["Ca", "2e", 0.6427, 0.25, 0.3642], ["P", "2e", 0.1337, 0.25, 0.6298], ["Br", "2e", 0.1086, 0.25, 0.1238], ["Br", "2e", 0.6261, 0.25, 0.6241], ["Br", "2e", 0.6177, 0.25, 0.1151]], "relaxed_in": "r²SCAN+rVV10", "starting_structure": "a calculated one from the Alexandria database"}, "values": {"electron_mass_mₑ": 0.55, "electron_masses_by_direction_mₑ": {"along b": 0.34, "along a": 0.39, "normal to the ab plane": 18}, "electron_density_of_states_mass_mₑ": 0.94, "effective_density_of_conduction_states_at_300_K_per_cm3": 2.3e+19, "conduction_bottom_at": "Γ", "distance_to_the_next_conduction_band_eV": 0.57, "hole_mass_mₑ": 1.2, "hole_masses_by_direction_mₑ": {"along b": 0.46, "along a": 4.1, "normal to the ab plane": 40}, "hole_density_of_states_mass_mₑ": 2.1, "effective_density_of_valence_states_at_300_K_per_cm3": 7.7e+19, "valence_top_at": "Γ", "distance_to_the_next_valence_band_eV": 0.08}, "ground_state": {"method": "r²SCAN+rVV10", "program": "dft", "energy_above_hull_meV_per_atom": 13, "magnetic_order": "none"}, "notes_on_the_results": {"notes": ["The remaining notes are on the crystal's structure and ground state.", "The crystal lies 13 meV per atom above another structure of this formula, one built by analogy with a form of Ca₃PI₃, in space group I4_132."]}, "run_times": {"this_property": ["r²SCAN+rVV10 single point with band energies, 6 runs (14 atoms, 24 k-points): from 10 s (bands at 220 k-points) to 42 s (bands at 320 k-points) on 16 vCPUs, summing to 2.3 min.", "BoltzTraP2, band interpolation and Boltzmann transport (14 atoms, 5 bands, 677 irreducible k-points): 16 s on 4 vCPUs (AMD EPYC).", "Together these used 38 vCPU-minutes."]}}